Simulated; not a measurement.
{"formula": "Sr2Pd4AgBi3", "space_group": "P-4m2", "property": "optical response and colour of a metal", "method": {"name": "r²SCAN+rVV10", "program": "dft", "known_error": "In our tests on 21 metals, its reflectance near 633 nm missed the measured one by 4 percentage points in the median, but by 19 to 28 in copper, TiN and AuAl₂, and in an earlier test by 38 in VN."}, "notes": ["The spectrum is that of independent particles, without local fields or spin–orbit coupling. The free electrons' damping isn't calculated, but taken as 0.1 eV. The transitions between bands are smeared by 0.1 eV, and their lifetimes, which would smooth peaks and dips, are left out.", "A reflectance is a flat surface's at normal incidence, and the colour is that of its mirror reflection in daylight. They and ε are means over polarisations. The film is free-standing and has that mean ε, and the sunlight is AM1.5G. The sphere is far smaller than the wavelength, and a value for a range is a mean over photon energy. The dip is the lowest clear local minimum from 390 to 750 nm, and its place is only rough.", "The lowest plasmon is taken as the first energy at which ε₁ rises through zero with an ε₂ under 2, or under 5 if that zero is sharp. The strongest peak of energy loss can lie far higher. Over 8 eV ε₁ often grazes zero, so the plasmon can be many eV wide, and another zero could have counted. Its energy hasn't been tested against measurement."], "values": {"unscreened_plasma_energy_of_free_electrons_eV": 4.01, "least_unscreened_plasma_energy_over_polarisations_eV": 2.8, "polarisation_of_plasmon_and_onset": "across c", "lowest_plasmon_eV": 10.96, "interband_onset_eV": null, "reflectance_percent": {"450 nm": 41, "550 nm": 48, "633 nm": 53, "650 nm": 52}, "permittivity_at_633_nm": {"ε1": -3.4, "ε2": 13}, "dip_in_reflectance": {"wavelength_nm": 720, "reflectance_percent": 48}, "interband_ε2": {"0.5 eV": 56, "0.75 eV": 28, "1 eV": 27, "1.25 eV": 16, "1.5 eV": 13, "2 eV": 12, "3 eV": 8.2, "5 eV": 6.4}, "plasmonic_quality_−ε1/ε2_at_633_nm": 0.26, "colour_CIELAB": {"L*": 75, "a*": 1, "b*": 9, "C*": 9}, "sunlight_absorbed_by_an_opaque_piece_percent": 45, "daylight_through_a_10_nm_film_percent": 41, "width_of_hyperbolic_range_eV": 0.0, "absorption_of_a_small_sphere_in_water_um2_per_um3": {"400 to 700 nm": 25, "700 to 1350 nm": 8.8}, "mean_interband_ε2_from_800_to_2500_nm": 26}, "structure": {"cell": {"a": 4.748, "c": 10.654}, "sites": [["Sr", "2g", 0, 0.5, 0.2486], ["Pd", "1a", 0, 0, 0], ["Pd", "1b", 0.5, 0.5, 0], ["Pd", "2g", 0, 0.5, 0.6216], ["Ag", "1c", 0.5, 0.5, 0.5], ["Bi", "1d", 0, 0, 0.5], ["Bi", "2g", 0, 0.5, 0.8714]], "relaxed_in": "r²SCAN+rVV10", "starting_structure": "a calculated one from the Alexandria database"}, "ground_state": {"method": "r²SCAN+rVV10", "program": "dft", "energy_above_hull_meV_per_atom": 20, "magnetic_order": "none"}, "notes_on_the_results": {"notes": ["The free electrons' plasma energy is 4.01 eV (4.5 across c and 2.8 along c). The plasmon is given for light polarised across c, where the crystal conducts best. That polarisation's ε₁ first rises through zero at 1.62 eV, but with an ε₂ of 11 that is too damped to count as a plasmon. The lowest zero that is sharp, or has little loss, is the plasmon at 10.96 eV.", "For light polarised across c, the ε₂ of the transitions between bands is already over 1 at 0.3 eV, the lowest energy that is looked at, so no onset is given. A clear window, in which it stays under 1 just above the plasmon, is looked for only where the plasmon lies under 5 eV.", "At 633 nm, by axis, ε is 0.13 + 13i across c and −10 + 14i along c. Depending on the polarisation, it reflects 46% across c and 66% along c, a contrast of 20 points.", "The absorption of a small sphere of it in water has no strong, clear peak between 0.5 and 5 eV, but rises to 64 μm² per μm³ by 5 eV. The sphere's plasmon needs ε₁ near −3.5 and a small ε₂.", "From 2.97 eV to 3.83 eV, ε₁ is negative for one polarisation and positive for another, and that is the widest of several such stretches. But to count as hyperbolic it has to be larger in size than ε₂ in both, and no such range is 0.05 eV wide. Within that stretch it comes nearest at 3.32 eV, where ε is −0.90 + 8.5i across c and 2.7 + 4.8i along c."]}, "run_times": {"this_property": ["r²SCAN+rVV10 single point with independent-particle optics (10 atoms, 256 k-points, 128-point k-mesh for the optics, 179 bands, k·p interpolation between the k-points): 3.2 min on 4 vCPUs (AMD EPYC)."]}}